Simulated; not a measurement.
{"formula": "BaAg2S2", "space_group": "I4_1/amd", "property": "refractive index and optical absorption", "method": {"name": "r²SCAN+rVV10 by independent particles, moved to HSE06's gap, without excitons, local fields, phonons or spin–orbit coupling", "program": "dft", "known_error": "In our tests on 54 crystals with direct gaps over 1.2 eV, it missed the refractive index measured below the gap by 3% on average, while Abbe numbers were about a quarter too high, and absorption near the edge was often only half the measured."}, "notes": ["The onsets share the error of HSE06's gap. In our tests on 80 compounds of Cu or Ag, HSE06 missed the measured gap by 0.35 eV on average, and was usually too narrow.", "Coordinates of k are in the reciprocal axes of the conventional cell.", "The remaining notes are on the crystal's structure and ground state.", "r²SCAN+rVV10 puts Cu's and Ag's filled d levels too high, so such a compound's gap is typically 0.6 to 1.1 eV too narrow, and can close."], "caution": "The crystal's structure or ground state is in some doubt; see the notes after the results.", "structure": {"origin_choice": 2, "cell": {"a": 6.336, "c": 13.011}, "sites": [["Ag", "8c", 0, 0, 0], ["Ba", "4b", 0, 0.25, 0.375], ["S", "8e", 0, 0.25, 0.1359]], "relaxed_in": "r²SCAN+rVV10", "starting_structure": "a guess, made by putting other elements into another crystal's structure, and relaxing or resizing it with learned potentials"}, "values": {"refractive_index_at_long_wavelengths": 2.33, "electronic_permittivity": 5.43, "refractive_index_at_589_nm": 2.47, "refractive_index_at_589_nm_by_polarisation": {"across c": 2.46, "along c": 2.5}, "birefringence_at_long_wavelengths": 0.049, "birefringence_at_589_nm": 0.041, "abbe_number": 12, "onset_of_direct_absorption_at_1_per_μm_eV": 3.2, "onset_above_band_gap_eV": 0.14, "onset_of_direct_absorption_at_10_per_μm_eV": 3.55, "direct_absorption_at_589_nm_per_μm": 0, "efficiency_of_an_ideal_solar_cell_0.5_μm_thick_by_direct_absorption_percent": 2.7}, "ground_state": {"method": "r²SCAN+rVV10", "program": "dft", "energy_above_hull_meV_per_atom": 15, "magnetic_order": "none"}, "notes_on_the_results": {"notes": ["Every transition is moved up by 0.70 eV, which makes the least direct gap 3.15 eV, as in HSE06. The band gap in HSE06 is 3.07 eV, and without phonons nothing is absorbed between the two.", "The transition across r²SCAN+rVV10's least direct gap, at the zone-boundary point k = (0, 0, 1), is weak: its Kane energy 2|p|²/m is 0.83 eV, as a mean over polarisations (0.00 across c and 2.5 along c). Several states lie at each end, and the Kane energy is summed over those at one end. The first transition at that point whose mean Kane energy is 1 eV or more lies 0.89 eV higher.", "Some polarisation reaches 1 per μm at 3.16 eV, and at 3.26 eV all of them do, a spread of 0.10 eV. By axis, it is first reached at 3.26 eV across c and 3.16 eV along c.", "Up to 10 eV, the mean ε₂, smoothed, has a peak of 8.7 at 5.0 eV.", "Sunlight (AM1.5G) offers 1.5 mA/cm² above the band gap of 3.07 eV, of which a film 500 nm thick on a mirror, with no reflection at its front, absorbs 1.1 by direct transitions. With only the radiative loss of a perfect absorber with that gap, a film's efficiency would be 2.7%.", "The remaining notes are on the crystal's structure and ground state.", "The crystal lies 15 meV per atom above another structure of this formula, one from our own calculations in space group R-3."]}, "run_times": {"this_property": ["HSE06 single point with band energies (10 atoms, 32 k-points, bands at 3 k-points): 22 s on 16 vCPUs (AMD EPYC).", "r²SCAN+rVV10 single point with independent-particle optics, 2 runs (10 atoms, 75 k-points): 21 s (1 k-point for the optics, 29 empty bands) and 1.9 min (58 empty bands) on 4 vCPUs (AMD EPYC).", "Together these used 15 vCPU-minutes."]}}